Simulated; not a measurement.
{"formula": "MoCrNi6", "space_group": "Fmmm", "property": "electric field gradients and quadrupole couplings", "method": {"name": "r²SCAN", "program": "our DFT code", "known_error": "In our tests on 74 crystals, none a known magnet or with a U, 83 quadrupole couplings lay typically 10% from the measured ones, but small ones can be far off, and in four salts with nearly degenerate d orbitals Fe's Mössbauer splittings were mostly 1.6 to 3 times too large."}, "notes": ["The gradients are for atoms at rest. Vzz is the tensor's principal value of largest size. A coupling is the size of eQVzz/h, for the isotope's tabulated quadrupole moment Q (Stone, IAEA, INDC(NDS)-0833, 2021). A site's number counts its element's sites in the structure's order.", "The gradients are those of the magnetic state, whose order, uneven filling of the orbitals or slight distortion can give a site a gradient or an asymmetry that the structure's symmetry forbids. Where it makes a site's atoms differ, the largest is given. An NQR line leaves out the hyperfine field of that order, which would split it.", "The remaining notes are on the crystal's structure and ground state.", "r²SCAN puts the magnetic metals Cr, Fe and Co too low in energy beside many of their compounds, so one that has been made can seem unstable, most of all where that element is among its competing phases.", "r²SCAN can give a metal moments that are too large, or that the real one lacks, and can choose the wrong order."], "caution": "Some of these results are doubtful; see the notes after them.", "values": {"sites": {"Mo": {"Vzz_1e21_V_per_m2": -2.96, "asymmetry": 0.13, "isotope": "95Mo", "quadrupole_coupling_size_MHz": 1.57, "highest_NQR_line_MHz": 0.471}, "Cr": {"Vzz_1e21_V_per_m2": 0.83, "asymmetry": 0.39, "Vzz_axis": "along a (towards a neighbouring Mo)", "isotope": "53Cr", "quadrupole_coupling_size_MHz": 3.01, "highest_NQR_line_MHz": 1.54}, "Ni1": {"Vzz_1e21_V_per_m2": 2.94, "asymmetry": 0.37, "isotope": "61Ni", "quadrupole_coupling_size_MHz": 11.5, "highest_NQR_line_MHz": 5.89}, "Ni2": {"Vzz_1e21_V_per_m2": -2.21, "asymmetry": 0.43, "isotope": "61Ni", "quadrupole_coupling_size_MHz": 8.67, "highest_NQR_line_MHz": 4.47}}}, "structure": {"cell": {"a": 5.039, "b": 7.164, "c": 10.023}, "sites": [["Mo", "4a", 0, 0, 0], ["Cr", "4b", 0, 0, 0.5], ["Ni", "8i", 0, 0, 0.2501], ["Ni", "16j", 0.25, 0.25, 0.1287]], "relaxed_in": "r²SCAN", "starting_structure": "a calculated one from the Alexandria database"}, "ground_state": {"method": "r²SCAN", "program": "our DFT code", "energy_above_hull_meV_per_atom": 70, "magnetic_order": "antiferromagnetic"}, "notes_on_the_results": {"notes": ["By Löwdin's projections, Cr's d orbitals hold 5.14 electrons, and dxy + dx²−y² − (dxz + dyz)/2 − dz² is −0.03, with z along the axis of Vzz. These counts move charge from anions to cations, so they compare only between sites with like neighbours, and to about 0.03 electron. A positive imbalance makes Vzz more positive, but uneven p orbitals, which aren't counted, often outweigh it.", "The gradient at Ni1 and Ni2 is less sure than the known error says. In our repeats of gradients over 0.3 × 10²¹ V/m² that passed our other checks, our DFT code's and VASP's sizes differed by over a quarter at 17 of 48 sites of Ni and 12 of 44 of Ir, against 4% of all others.", "At Mo, Ni1 and Ni2, a coarser mesh of k-points may change the gradient by up to a quarter, or by 0.04 × 10²¹ V/m² where it is small."]}, "run_times": {"this_property": ["Our DFT code, r²SCAN single point with electric field gradients, 2 runs (16 atoms, spin-polarised): 41 s (480 k-points) and 74 s (1,120 k-points) on 16 vCPUs (AMD EPYC).", "Our DFT code, r²SCAN single point (16 atoms, 576 k-points, spin-polarised): 35 s on 16 vCPUs (AMD EPYC).", "Together these used 40 vCPU-minutes."]}}